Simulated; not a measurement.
{"formula": "AgIn4", "space_group": "I4/m", "property": "Bader charges", "method": {"name": "r²SCAN, with Bader's analysis of the density", "program": "our DFT code", "known_error": "In our tests on over 100 crystals, our DFT code's and VASP's mean charges of an element differed by 0.01 e in the median, and by about 0.3 e at most, in perchlorates, where our DFT code's match a calculation with all the electrons."}, "notes": ["A Bader charge is not an oxidation state: in a salt it's usually smaller, and in an alloy it also counts how the atoms share the space.", "Our own script averages the atoms' charges, and gives any maximum of the density on a bond between two like atoms of a non-metal or metalloid to those atoms.", "Electrons between the atoms, as in an electride, count as an atom's unless the density has a maximum there."], "structure": {"cell": {"a": 7.251, "c": 4.535}, "sites": [["Ag", "2a", 0, 0, 0], ["In", "8h", 0.2046, 0.3942, 0]], "relaxed_in": "r²SCAN", "starting_structure": "a calculated one from the Alexandria database"}, "values": {"mean_charges_e": {"Ag": -0.23, "In": 0.06}, "mean_basin_volumes_Å3": {"Ag": 22.3, "In": 24.2}}, "ground_state": {"method": "r²SCAN", "program": "our DFT code", "energy_above_hull_meV_per_atom": 80, "magnetic_order": "none"}, "run_times": {"this_property": ["Our DFT code, r²SCAN single point with Bader charges (5 atoms, 768 k-points): 15 s on 4 vCPUs (AMD EPYC)."]}}